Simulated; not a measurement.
{"formula": "CaYAuSi3", "space_group": "Fmmm", "property": "electric field gradients and quadrupole couplings", "method": {"name": "r²SCAN", "program": "dft", "known_error": "These runs use's own PAW data, which differ from the ground state's."}, "notes": ["The gradients are for atoms at rest. Vzz is the tensor's principal value of largest size. A coupling is the size of eQVzz/h, for the isotope's tabulated quadrupole moment Q (Stone, IAEA, INDC(NDS)-0833, 2021). A site's number counts its element's sites in the structure's order.", "Spin–orbit coupling is left out, which can move the gradients at and beside Au. In our tests it moved some heavy elements' by next to nothing, and Bi's in Bi₂Se₃ by over half."], "caution": "Some of these results are doubtful; see the notes after them.", "structure": {"cell": {"a": 8.166, "b": 8.392, "c": 14.245}, "sites": [["Ca", "8f", 0.25, 0.25, 0.25], ["Y", "8h", 0, 0.2434, 0], ["Au", "8i", 0, 0, 0.3328], ["Si", "8i", 0, 0, 0.1624], ["Si", "16n", 0.247, 0, 0.081]], "relaxed_in": "r²SCAN", "starting_structure": "a calculated one from the Open Quantum Materials Database"}, "values": {"sites": {"Ca": {"Vzz_1e21_V_per_m2": 0.7, "asymmetry": 0.27, "isotope": "43Ca", "quadrupole_coupling_size_MHz": 0.689, "highest_NQR_line_MHz": 0.147}, "Y": {"Vzz_1e21_V_per_m2": -1.52, "asymmetry": 0.4}, "Au": {"Vzz_1e21_V_per_m2": 25.8, "asymmetry": 0.02, "Vzz_axis": "along b", "isotope": "197Au", "quadrupole_coupling_size_MHz": 341, "highest_NQR_line_MHz": 170}, "Si1": {"Vzz_1e21_V_per_m2": 1.59, "asymmetry": 0.23}, "Si2": {"Vzz_1e21_V_per_m2": 1.2, "asymmetry": 0.5}}}, "ground_state": {"method": "r²SCAN", "program": "dft", "energy_above_hull_meV_per_atom": 5, "magnetic_order": "none"}, "notes_on_the_results": {"notes": ["By Löwdin's projections in the DFT code, Au's d orbitals hold 9.55 electrons, and dxy + dx²−y² − (dxz + dyz)/2 − dz² is −0.09, with z along the axis of Vzz. These counts move charge from anions to cations, so they compare only between sites with like neighbours, and to about 0.03 electron. A positive imbalance makes Vzz more positive, but uneven p orbitals, which aren't counted, often outweigh it.", "The gradient at Au is less sure than the known error says. Those of linear gold(I) were 11 to 38% too small, and those of square-planar gold(III) up to 1.9 mm/s off, most of all where the measured one is near zero.", "At Ca, Y, Si1 and Si2, a coarser mesh of k-points may change the gradient by up to a quarter, or by 0.04 × 10²¹ V/m² where it is small."]}, "run_times": {"this_property": ["r²SCAN single point with electric field gradients (12 atoms, 864 k-points): 64 s on 4 vCPUs (Intel Xeon).", "r²SCAN single point with electric field gradients on a coarser k-mesh as a check (12 atoms, 360 k-points): 19 s on 4 vCPUs (Intel Xeon).", "r²SCAN single point (12 atoms, 360 k-points): 28 s on 4 vCPUs (AMD EPYC).", "Together these used 7.4 vCPU-minutes."]}}